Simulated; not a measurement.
{"formula": "Ti2Ta4Ga3C3", "space_group": "C2/c", "property": "electric field gradients and quadrupole couplings", "method": {"name": "r²SCAN", "program": "dft", "known_error": "In our tests on 74 crystals, 83 quadrupole couplings of various elements lay typically 10% from the measured ones, and within 25% four times in five, though small ones can be far off."}, "notes": ["The gradients are for atoms at rest. Vzz is the tensor's principal value of largest size. A coupling is the size of eQVzz/h, for the isotope's tabulated quadrupole moment Q (Stone, IAEA, INDC(NDS)-0833, 2021). A site's number counts its element's sites in the structure's order.", "Spin–orbit coupling is left out, which can move the gradients at and beside Ta. In our tests it moved some heavy elements' by next to nothing, and Bi's in Bi₂Se₃ by over half."], "caution": "Some of these results are doubtful; see the notes after them.", "structure": {"cell": {"a": 9.26, "b": 5.347, "c": 13.849, "beta": 102.87}, "sites": [["Ti", "8f", 0.0528, 0.0823, 0.911], ["Ta", "8f", 0.1132, 0.4145, 0.09], ["Ta", "8f", 0.2212, 0.4177, 0.4099], ["Ga", "4e", 0, 0.5909, 0.25], ["Ga", "8f", 0.1629, 0.0793, 0.2504], ["C", "4c", 0.25, 0.25, 0], ["C", "8f", 0.0828, 0.2481, 0.5]], "relaxed_in": "r²SCAN", "starting_structure": "a calculated one from the Open Quantum Materials Database"}, "values": {"sites": {"Ti": {"Vzz_1e21_V_per_m2": 1.09, "asymmetry": 0.39, "isotope": "49Ti", "quadrupole_coupling_size_MHz": 6.51, "highest_NQR_line_MHz": 1.37}, "Ta1": {"Vzz_1e21_V_per_m2": 8.62, "asymmetry": 0.18, "isotope": "181Ta", "quadrupole_coupling_size_MHz": 660, "highest_NQR_line_MHz": 141}, "Ta2": {"Vzz_1e21_V_per_m2": 8.56, "asymmetry": 0.19, "isotope": "181Ta", "quadrupole_coupling_size_MHz": 656, "highest_NQR_line_MHz": 140}, "Ga1": {"Vzz_1e21_V_per_m2": -13.7, "asymmetry": 0.01, "Vzz_axis": "at 39° to its shortest bond (to Ti)", "isotope": "69Ga", "quadrupole_coupling_size_MHz": 56.7, "highest_NQR_line_MHz": 28.4}, "Ga2": {"Vzz_1e21_V_per_m2": -13.7, "asymmetry": 0.01, "Vzz_axis": "at 39° to its shortest bond (to Ti)", "isotope": "69Ga", "quadrupole_coupling_size_MHz": 56.8, "highest_NQR_line_MHz": 28.4}, "C1": {"Vzz_1e21_V_per_m2": 0.39, "asymmetry": 0.29}, "C2": {"Vzz_1e21_V_per_m2": 0.27, "asymmetry": 0.92}}}, "ground_state": {"method": "r²SCAN", "program": "dft", "energy_above_hull_meV_per_atom": 0, "magnetic_order": "none"}, "notes_on_the_results": {"notes": ["By Löwdin's projections, Ga1's p orbital along the axis of Vzz holds 1.03 electrons, and the two across it 0.67 each on average; Ga2's p orbital along the axis of Vzz holds 1.03 electrons, and the two across it 0.67 each on average. These counts move charge from anions to cations, so they compare only between sites with like neighbours, and to about 0.03 electron. In our tests such counts followed large changes of a gradient, but not always those of about 10%.", "At Ti, Ta1, Ta2, C1 and C2, a coarser mesh of k-points may change the gradient by up to a quarter, or by 0.04 × 10²¹ V/m² where it is small.", "Where the asymmetry is near 1, Vzz's sign and axis say little."]}, "run_times": {"this_property": ["r²SCAN single point with electric field gradients, 2 runs (24 atoms): 39 s (576 k-points) and 39 s (300 k-points) on 16 vCPUs.", "r²SCAN single point (24 atoms, 300 k-points): 38 s on 16 vCPUs (AMD EPYC).", "Together these used 31 vCPU-minutes."]}}